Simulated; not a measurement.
{"formula": "Ag2TeSeS2", "space_group": "Cc", "property": "band gap under pressure", "method": {"name": "r²SCAN+rVV10, from cells of slightly less and more volume with the shape and atoms relaxed, at 0 K", "program": "dft", "known_error": "In our tests of r²SCAN on nine mostly stiff crystals without moments, the gap's dE/d ln V was on average 1.0 eV from the measured one and its dE/dP 7 meV per GPa, though a soft crystal's error per GPa can be many times that."}, "notes": ["The slopes leave out spin–orbit coupling, which can change them.", "The remaining notes are on the crystal's structure and ground state.", "r²SCAN+rVV10 puts Cu's and Ag's filled d levels too high, so such a compound's gap is typically 0.6 to 1.1 eV too narrow, and can close."], "values": {"gap_slope_with_pressure_meV_per_GPa": -268, "gap_slope_with_log_volume_eV": 5.38, "least_direct_gap_slope_with_log_volume_eV": 5.38, "hydrostatic_bulk_modulus_GPa": 20.0}, "structure": {"cell": {"a": 6.914, "b": 11.698, "c": 7.615, "beta": 113.77}, "sites": [["Ag", "4a", 0, 0.0663, 0], ["Ag", "4a", 0.0066, 0.2803, 0.4953], ["Te", "4a", 0.0223, 0.4003, 0.9991], ["Se", "4a", 0.2694, 0.116, 0.6681], ["S", "4a", 0.2272, 0.2358, 0.1386], ["S", "4a", 0.2601, 0.4576, 0.698]], "relaxed_in": "r²SCAN+rVV10", "starting_structure": "a calculated one from the Open Quantum Materials Database"}, "ground_state": {"method": "r²SCAN+rVV10", "program": "dft", "energy_above_hull_meV_per_atom": 4, "band_gap_eV": 1.25, "band_gap_with_spin_orbit_eV": 1.21, "magnetic_order": "none"}, "notes_on_the_results": {"notes": ["With 2% less and more volume (steps of 0.02 in ln V), and the shape and atoms relaxed, the pressure changes by +0.38 and −0.42 GPa, which is a bulk modulus of 20.0 GPa. Each 1% of volume changes a by 0.16%, b by 0.10% and c by 0.98%, and the angles too.", "The r²SCAN+rVV10 gap changes by −112 meV when squeezed and by +103 meV when stretched, so dE/d ln V is 5.38 eV and dE/dP is −268.2 meV per GPa.", "The gap stays direct, so the least direct gap has nearly the same slope."]}, "run_times": {"this_property": ["r²SCAN+rVV10 relaxation in a fixed cell, 7 runs (12 atoms, 160 k-points): from 38 s (5 steps) to 49 s (6 steps) on 16 vCPUs (AMD EPYC), summing to 5.0 min.", "r²SCAN+rVV10 single point with band energies, 3 runs (12 atoms, 32 k-points): from 11 s to 13 s (both of those: bands at 56 k-points) on 16 vCPUs (AMD EPYC), summing to 36 s.", "Together these used 90 vCPU-minutes."]}}